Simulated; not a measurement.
{"formula": "RhAu2Zn2", "space_group": "Cmmm", "property": "plasma frequency and Fermi velocity", "method": {"name": "r²SCAN", "program": "The DFT code and BoltzTraP2 26.3.1", "known_error": "In our tests on 28 metals, its plasma frequencies missed the measured ones by 13% in the median and were mostly too high, most of all in the magnets Fe and FeSn, at 1.7 and 2.6 times the measured."}, "notes": ["BoltzTraP2 interpolated the bands from 440 irreducible k-points. The sums over the Fermi surface are at 300 K, without spin–orbit coupling. The plasma frequency is Drude's, unscreened. All electrons are taken to have one mean free path λ, which isn't calculated. Correlations that make electrons heavier are left out."], "values": {"plasma_frequency_eV": 5.8, "rms_fermi_velocity_1e5_m_per_s": 9.19, "resistivity_times_mean_free_path_1e-16_ohm_m2": 14.2, "lowest_plasma_frequency_eV": 5.4, "highest_plasma_frequency_eV": 6.11, "resistivity_times_mean_free_path_along_best_axis_1e-16_ohm_m2": 12.7, "resistivity_times_mean_free_path_along_worst_axis_1e-16_ohm_m2": 15.2}, "structure": {"cell": {"a": 3.052, "b": 16.663, "c": 3.05}, "sites": [["Rh", "2a", 0, 0, 0], ["Au", "4i", 0, 0.1798, 0], ["Zn", "4j", 0, 0.4151, 0.5]], "relaxed_in": "r²SCAN", "starting_structure": "a calculated one from the Alexandria database"}, "ground_state": {"method": "r²SCAN", "program": "dft", "energy_above_hull_meV_per_atom": 26, "magnetic_order": "none"}, "notes_on_the_results": {"notes": ["The plasma frequency is 6.11 eV along a, 5.88 along b and 5.40 along c, with a root mean square of 5.80. On their own k-mesh, these sums have 0.24 states per eV and atom at the Fermi level.", "The resistivity times λ is 12.7 × 10⁻¹⁶ Ω m² along a, 15.0 along c and 15.2 along b, with a harmonic mean of 14.2."]}, "run_times": {"this_property": ["r²SCAN single point with band energies, 3 runs (5 atoms, 640 k-points): from 19 s (bands at 162 k-points) to 21 s (bands at 320 k-points) on 4 vCPUs (AMD EPYC), summing to 60 s.", "BoltzTraP2, band interpolation and Boltzmann transport, 2 runs (5 atoms, 5 bands): 8 s (440 irreducible k-points) and 9 s (162 irreducible k-points) on 4 vCPUs (AMD EPYC).", "Together these used 5.1 vCPU-minutes."]}}